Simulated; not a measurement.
{"formula": "C6H5FN2O", "space_group": "P2_1/c", "property": "electric field gradients and quadrupole couplings", "method": {"name": "r²SCAN+rVV10", "program": "dft", "known_error": "In our tests on 74 crystals, 83 quadrupole couplings of various elements lay typically 10% from the measured ones, and within 25% four times in five, though small ones can be far off."}, "notes": ["The gradients are for atoms at rest. Vzz is the tensor's principal value of largest size. A coupling is the size of eQVzz/h, for the isotope's tabulated quadrupole moment Q (Stone, IAEA, INDC(NDS)-0833, 2021). A site's number counts its element's sites in the structure's order.", "Our tests had no ²H, and no ¹⁴N in a molecule. Where water or a CH₃, NH₃ or NH₄ group turns, a measured coupling is an average, and can be far smaller.", "The remaining notes are on the crystal's structure and ground state.", "In a crystal of molecules, the gap in r²SCAN+rVV10 was typically 35 to 45% narrower than by G₀W₀ in our tests."], "caution": "Some of these results are doubtful; see the notes after them.", "values": {"sites": {"C1": {"Vzz_1e21_V_per_m2": 2.3, "asymmetry": 0.29}, "C2": {"Vzz_1e21_V_per_m2": 2.54, "asymmetry": 0.92}, "C3": {"Vzz_1e21_V_per_m2": 2.67, "asymmetry": 0.17}, "C4": {"Vzz_1e21_V_per_m2": -3.74, "asymmetry": 0.7}, "C5": {"Vzz_1e21_V_per_m2": 3.86, "asymmetry": 0.07}, "C6": {"Vzz_1e21_V_per_m2": 2.12, "asymmetry": 0.39}, "H1": {"Vzz_1e21_V_per_m2": 2.63, "asymmetry": 0.08, "isotope": "2H", "quadrupole_coupling_size_MHz": 0.182, "highest_NQR_line_MHz": 0.14}, "H2": {"Vzz_1e21_V_per_m2": 2.85, "asymmetry": 0.05, "isotope": "2H", "quadrupole_coupling_size_MHz": 0.197, "highest_NQR_line_MHz": 0.15}, "H3": {"Vzz_1e21_V_per_m2": 2.69, "asymmetry": 0.23, "isotope": "2H", "quadrupole_coupling_size_MHz": 0.186, "highest_NQR_line_MHz": 0.15}, "H4": {"Vzz_1e21_V_per_m2": 2.88, "asymmetry": 0.04, "isotope": "2H", "quadrupole_coupling_size_MHz": 0.199, "highest_NQR_line_MHz": 0.151}, "H5": {"Vzz_1e21_V_per_m2": 2.89, "asymmetry": 0.08, "isotope": "2H", "quadrupole_coupling_size_MHz": 0.2, "highest_NQR_line_MHz": 0.154}, "O": {"Vzz_1e21_V_per_m2": 19.4, "asymmetry": 0.57, "isotope": "17O", "quadrupole_coupling_size_MHz": 12.0, "highest_NQR_line_MHz": 3.41}, "N1": {"Vzz_1e21_V_per_m2": -12.2, "asymmetry": 0.4, "Vzz_axis": "at 35° to its shortest bond (to C)", "isotope": "14N", "quadrupole_coupling_size_MHz": 6.04, "highest_NQR_line_MHz": 5.13}, "N2": {"Vzz_1e21_V_per_m2": -7.35, "asymmetry": 0.07, "Vzz_axis": "at 57° to its shortest bond (to C)", "isotope": "14N", "quadrupole_coupling_size_MHz": 3.63, "highest_NQR_line_MHz": 2.78}, "F": {"Vzz_1e21_V_per_m2": 26.5, "asymmetry": 0.2}}}, "structure": {"cell": {"a": 7.747, "b": 8.455, "c": 8.88, "beta": 89.44}, "sites": [["C", "4e", 0.008, 0.2319, 0.3242], ["C", "4e", 0.1458, 0.2492, 0.4333], ["C", "4e", 0.2057, 0.1045, 0.9836], ["C", "4e", 0.3373, 0.122, 0.5834], ["C", "4e", 0.3384, 0.1007, 0.0872], ["C", "4e", 0.4092, 0.241, 0.1397], ["H", "4e", 0.0422, 0.6137, 0.1972], ["H", "4e", 0.1487, -0.0036, 0.9419], ["H", "4e", 0.1874, 0.5755, 0.9003], ["H", "4e", 0.3859, -0.0115, 0.1286], ["H", "4e", 0.5139, 0.2449, 0.2191], ["O", "4e", 0.172, 0.6787, 0.8475], ["N", "4e", 0.0437, 0.6457, 0.7468], ["N", "4e", 0.2136, 0.1124, 0.4844], ["F", "4e", 0.3967, 0.5183, 0.1323]], "relaxed_in": "r²SCAN+rVV10", "starting_structure": "a measured one from the Crystallography Open Database"}, "ground_state": {"method": "r²SCAN+rVV10", "program": "dft", "energy_above_hull_meV_per_atom": 389, "magnetic_order": "none"}, "notes_on_the_results": {"notes": ["By Löwdin's projections, N1's p orbital along the axis of Vzz holds 1.55 electrons, and the two across it 1.03 each on average; N2's p orbital along the axis of Vzz holds 1.55 electrons, and the two across it 1.19 each on average. These counts move charge from anions to cations, so they compare only between sites with like neighbours, and to about 0.03 electron. In our tests such counts followed large changes of a gradient, but not always those of about 10%.", "Where the asymmetry is near 1, Vzz's sign and axis say little.", "The remaining notes are on the crystal's structure and ground state.", "Its volume ends 8% smaller than in the measured structure from which it began. The calculation leaves out thermal and zero-point expansion."]}, "run_times": {"this_property": ["r²SCAN+rVV10 single point with electric field gradients (60 atoms, 72 k-points): 10 s on 16 vCPUs (AMD EPYC).", "r²SCAN+rVV10 single point (60 atoms, 72 k-points): 39 s on 16 vCPUs (Intel Xeon).", "Together these used 13 vCPU-minutes."]}}